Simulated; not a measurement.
{"formula": "HfS2", "space_group": "R-3m", "property": "point defect", "of": {"defect": "Zr on Hf's site"}, "method": {"name": "HSE06 supercell at one k-point, with the atoms held where r²SCAN+rVV10 left them after a search in PBEsol, and corrected for its size", "program": "VASP 6.6.1, with our DFT code for the band gap and the permittivities, and pydefect 0.10.1 for the correction", "known_error": "This sort of defect wasn't checked systematically, but donors' levels deeper than 0.1 eV were 0.3 eV from measured ones on average, and anion vacancies' 0.5 eV."}, "notes": ["Charges from +2 to −2 were calculated, in a supercell of 48 atoms whose images lie 9.6 Å apart. There, at one mean-value k-point, away from Γ, VASP relaxed 14 defect structures with PBEsol, and then, with r²SCAN+rVV10, the best at each charge that the defect held. A relaxation stops, often at its first step in the second functional, once it is predicted to gain under 4 meV more in the first or 8 meV in the second, and that gain is counted. One that runs out of steps may have up to 50 meV left. The size correction (after Kumagai and Oba) uses a static permittivity of 5 to 36 by axis.", "VASP then ran HSE06 on one of the defect's structures and on the perfect cell, with the atoms held. Those are the states that were stable in r²SCAN or might become so, and the hybrid hasn't tested any other charge. The valence-band top is the perfect cell's highest level, moved by r²SCAN's step from its k-point to the true top, and the gap of 1.8 eV is HSE06's by our DFT code. These values leave out spin–orbit coupling, which hardly changes the ground state's gap.", "Where Zr has a partly filled d or f shell, its levels are less sure, since its structures and spins are r²SCAN's, and a hybrid too can misplace such a shell.", "An electron that might trap itself beside it wasn't sought. Only the nearest neighbours are listed, so longer bonds may be left out.", "The remaining notes are on the crystal's structure and ground state.", "The gap in r²SCAN+rVV10 is typically 20 to 30% too narrow, by our tests."], "structure": {"cell": {"a": 3.632, "c": 35.655}, "sites": [["Hf", "6c", 0, 0, 0.0824], ["S", "6c", 0, 0, 0.2106], ["S", "6c", 0, 0, 0.3755]], "relaxed_in": "r²SCAN+rVV10", "starting_structure": "a calculated one from the Alexandria database"}, "values": {"host_band_gap_eV": 1.82, "stable_charges": [0], "transition_levels": []}, "ground_state": {"method": "r²SCAN+rVV10", "program": "our DFT code", "energy_above_hull_meV_per_atom": 0, "magnetic_order": "none"}, "notes_on_the_results": {"notes": ["The defect is neutral at every Fermi level, with no level found in the gap. No positive state was found to be stable in the gap. No negative state was found to be stable in the gap.", "Counting from the valence-band top, the study from r²SCAN+rVV10's energies, in the same gap, has no level in the gap.", "At a charge of 0, it has 6 S at 2.56 Å, where Hf had 6 S at 2.54 Å."]}, "run_times": {"this_property": ["Our DFT code, r²SCAN single point, 2 runs (6 atoms): 6 s (100 k-points) and 9 s (338 k-points) on 4 vCPUs (AMD EPYC).", "Our DFT code, r²SCAN single point with band energies, 4 runs (6 atoms): from 6 s (100 k-points, bands at 39 k-points) to 9 s (100 k-points, bands at 61 k-points) on 4 vCPUs (AMD EPYC), summing to 29 s.", "Our DFT code, HSE06 single point with band energies, 2 runs (6 atoms, 128 k-points): 23 s (bands at 1 k-point) and 40 s (bands at 2 k-points) on 16 vCPUs (AMD EPYC).", "Our DFT code, r²SCAN DFPT Γ-point phonons, permittivity and Born charges with their ground state (6 atoms, 128 k-points, further k-points of its own for the field's response): 25 s on 16 vCPUs (AMD EPYC).", "pydefect, finite-size charge corrections, 17 runs: 2 to 5 s each on 4 vCPUs (AMD EPYC), summing to 57 s.", "Its runs, timed or not, include those on the perfect crystal, and the semilocal search for the defect's structures."]}}